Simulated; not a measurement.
{"conductor": "NiAl (CsCl type)", "space_group": "Pm-3m (221)", "shape": "a free-standing (100) film with both faces ending in Al", "atoms_in_the_bare_cut's_repeat": "Al3Ni2", "cover_on_the_upper_face": "N", "nominal_thickness_nm_at_r²SCAN's_lattice": 0.72, "series": ["The (100) films of NiAl (CsCl type) with both faces ending in Al, with N on the upper face", "Covers on the 0.72 nm (100) film of NiAl (CsCl type) with both faces ending in Al"], "about": "The ballistic conductance counts the channels that are open along the current, with the atoms at rest. It's the most that this perfect periodic structure could pass, with ideal contacts, and isn't a resistivity: a real line conducts far less once it's longer than a mean free path, and roughness can scatter its surface's states most.", "method": "Plane-wave PAW DFT in VASP, in r²SCAN, PBEsol and RPBE, at 450 eV, with the datasets N, Al and Ni, about 13 Å of vacuum and no dipole correction. The structure is r²SCAN's, and in PBEsol and RPBE it's scaled evenly to that method's own bulk volume, without being relaxed again. The self-consistent run, which gives the work function, has a Gaussian smearing of 0.06 eV, and k-points that span 60 Å or more. In its fixed potential we took the bands and their slopes at 582 k-points in r²SCAN, on a mesh that is 3 times as fine near the Fermi level. Our own script then continued each level linearly across its cell of that mesh, found the chemical potential at 300 K, and averaged the number of open channels over the electrons' energies. The bulk's values are calculated likewise, along the same direction. The nominal thickness is that of a layer that holds the conductor's atoms at the bulk's mean volume for an atom. The adsorption energy is over the bare film and half of a molecule of N2, at 0 K and with no zero-point energy, so a negative one binds. 1 fΩ m² is 10⁻¹⁵ Ω m², and one quantum is 77.5 µS.", "structure_found_by": "It's a flat cut through the crystal. It keeps r²SCAN's bulk lattice along its plane, in the shortest repeat. PBEsol relaxed all its atoms, both as cut and from a shaken start with no symmetry. The shaken one ended no lower, to within 4 meV, so r²SCAN then relaxed the other. Longer repeats and other packings weren't searched, so it needn't be the lowest form, and a real film might reconstruct or break up. One N atom in each 2 of those repeats was then set on the upper face at 6 places in turn, and the whole film was shaken and relaxed in PBEsol. Those ended up to 0.00 eV apart, and r²SCAN relaxed the lowest, in any symmetry that it nearly had and that cost it no energy. Other coverages, other orders and starts beneath the face weren't tried. The cover has one atom in every 2 repeats of the bare film, or 6.1 per nm². It's perfectly ordered, so it changes the bands but scatters nothing. Its atoms lie 4.0 Å apart, in rows that are 4.0 Å apart and run at 45° to [010] and 0° to [011]. r²SCAN's relaxation has 0.1 eV of smearing, and k-points that span 40 Å or more. With those it also tried a start with parallel moments and one with mixed signs. No moment of 0.1 μB stayed that lowers the cell by 3 meV, so the final runs start with no spin. r²SCAN was also searched again with its final run's settings, from parallel and mixed moments, and the lowest settled state is taken if it's over 3 meV lower, in that method alone and with no further relaxation. The bare film, with which it's compared, is magnetic in r²SCAN.", "tests": "Our sums gave free electrons' exact conductance within 1% in one, two and three dimensions, but they can miscount at a node or a small gap, usually upwards, unless the mesh there is very fine. Several metals' bulk conductances are within about 1% of those that a second code, our DFT code, gave by another method, and CoSi's and CuAl2's within 3%. A finer mesh moved most tested bulks' by at most about 1%. In seven films, of Cu, Ru, Mo, NiAl, MoP, CoSi and NbAs, a cutoff of 600 eV, 5 Å more vacuum, denser k-points or a finer mesh for the bands moved r²SCAN's conductance by at most 1.1%, its excess energy by 0.4% and its work function by 0.03 eV (0.7%). ", "lab_check": "The conductance hasn't been checked against measurements. The work functions missed our check, on 24 clean faces of ten elements, in films of 1.5 nm or more, against Derry, Kern and Worth's recommended values (as arXiv:1902.07811 quotes them). On average r²SCAN's were 0.28 eV (5.9%) off, PBEsol's 0.20 eV (4.2%) and RPBE's 0.41 eV (8.7%), mostly too low, where our mark was 5%. Their changes between faces were 38 to 43% off, against a mark of 35%, though about 89% had the right sign.", "doubts": ["Some of these results are doubtful; see the notes after them."], "results": {"r²SCAN": {"ballistic_conductance_along": {"[010]": {"in_quanta_of_2e2_over_h_per_nm_of_width": 6.92, "per_area_of_the_cross_section_per_fOhm_m2": 0.75, "the_bulk's_per_fOhm_m2": 0.988, "over_the_bulk's": 0.759, "over_the_bare_film's": 0.667, "quanta_with_the_chemical_potential_shifted_by_eV": {"-0.2": 7.87, "-0.1": 7.44, "+0.1": 7.45, "+0.2": 7.5}, "conductivity_over_the_bulk's_if_all_states_had_one_lifetime": 0.666}, "[011]": {"in_quanta_of_2e2_over_h_per_nm_of_width": 6.93, "per_area_of_the_cross_section_per_fOhm_m2": 0.751, "the_bulk's_per_fOhm_m2": 1.03, "over_the_bulk's": 0.73, "over_the_bare_film's": 0.658, "quanta_with_the_chemical_potential_shifted_by_eV": {"-0.2": 8.1, "-0.1": 7.55, "+0.1": 7.53, "+0.2": 7.75}, "conductivity_over_the_bulk's_if_all_states_had_one_lifetime": 0.666}}, "density_of_states_at_the_chemical_potential_per_eV_and_atom_of_the_conductor": 0.492, "the_bulk's_density_of_states": 0.391, "mean_of_the_two_faces'_work_functions_eV": 4.06, "adsorption_energy_eV_per_atom": -1.31, "another_state_of_the_spins": {"from": "larger starting moments", "the_cell's_energy_over_the_state_above_eV": -0.002, "moments_muB": {"least": 0.0, "most": 0.13, "sum": 0.22}}}, "PBEsol": {"lengths_scaled_by": 1.0003, "ballistic_conductance_along": {"[010]": {"in_quanta_of_2e2_over_h_per_nm_of_width": 7.59, "per_area_of_the_cross_section_per_fOhm_m2": 0.822, "the_bulk's_per_fOhm_m2": 0.995, "over_the_bulk's": 0.826, "over_the_bare_film's": 0.654, "quanta_with_the_chemical_potential_shifted_by_eV": {"-0.2": 7.98, "-0.1": 7.77, "+0.1": 7.74, "+0.2": 7.78}, "conductivity_over_the_bulk's_if_all_states_had_one_lifetime": 0.678}, "[011]": {"in_quanta_of_2e2_over_h_per_nm_of_width": 7.5, "per_area_of_the_cross_section_per_fOhm_m2": 0.812, "the_bulk's_per_fOhm_m2": 1.03, "over_the_bulk's": 0.788, "over_the_bare_film's": 0.629, "quanta_with_the_chemical_potential_shifted_by_eV": {"-0.2": 8.17, "-0.1": 7.84, "+0.1": 7.8, "+0.2": 7.98}, "conductivity_over_the_bulk's_if_all_states_had_one_lifetime": 0.678}}, "density_of_states_at_the_chemical_potential_per_eV_and_atom_of_the_conductor": 0.591, "the_bulk's_density_of_states": 0.401, "mean_of_the_two_faces'_work_functions_eV": 4.15, "adsorption_energy_eV_per_atom": -1.31}, "RPBE": {"lengths_scaled_by": 1.0186, "ballistic_conductance_along": {"[010]": {"in_quanta_of_2e2_over_h_per_nm_of_width": 7.91, "per_area_of_the_cross_section_per_fOhm_m2": 0.841, "the_bulk's_per_fOhm_m2": 0.966, "over_the_bulk's": 0.871, "over_the_bare_film's": 0.672, "quanta_with_the_chemical_potential_shifted_by_eV": {"-0.2": 8.01, "-0.1": 7.76, "+0.1": 7.86, "+0.2": 7.84}, "conductivity_over_the_bulk's_if_all_states_had_one_lifetime": 0.689}, "[011]": {"in_quanta_of_2e2_over_h_per_nm_of_width": 7.83, "per_area_of_the_cross_section_per_fOhm_m2": 0.833, "the_bulk's_per_fOhm_m2": 0.997, "over_the_bulk's": 0.835, "over_the_bare_film's": 0.651, "quanta_with_the_chemical_potential_shifted_by_eV": {"-0.2": 8.17, "-0.1": 7.85, "+0.1": 7.89, "+0.2": 8.0}, "conductivity_over_the_bulk's_if_all_states_had_one_lifetime": 0.689}}, "density_of_states_at_the_chemical_potential_per_eV_and_atom_of_the_conductor": 0.695, "the_bulk's_density_of_states": 0.425, "mean_of_the_two_faces'_work_functions_eV": 4.04, "adsorption_energy_eV_per_atom": -0.69}}, "agreement_on_the_conductance_per_area": {"[010]": {"range_across_methods_as_percent_of_their_mean": 11, "it_is": "below the bulk's in every method"}, "[011]": {"range_across_methods_as_percent_of_their_mean": 10, "it_is": "below the bulk's in every method"}}, "inside_the_film": {"about": "In r²SCAN. The shares of the conductance along [010] weigh each state by its projections on the atoms' spheres, which favour d orbitals.", "layers": 5, "spacings_of_the_top_layers_in_the_bulk_and_here_A": [[1.431, 1.491], [1.431, 1.446], [1.431, 1.489]], "the_cover": {"atoms_per_nm2": 6.1, "height_over_the_conductor's_highest_atom_A": 0.52, "bonds_within_1.25_times_its_shortest_A": {"Al": [2.09, 2.09, 2.09, 2.09], "Ni": [2.12]}, "percent_of_the_conductance": 4.7}, "percent_of_the_conductance_by_layer_from_the_top": [["Al2", 2.7], ["Ni2", 40.4], ["Al2", 3.6], ["Ni2", 42.7], ["Al2", 5.9]]}, "structure_in_r²SCAN": {"repeat_A": [[2.8616, 2.8616, 0.0], [-2.8616, 2.8616, 0.0]], "currents'_directions": {"[010]": [1.0, 0.0, 0.0], "[011]": [0.707, 0.707, 0.0]}, "atoms_A": [["Al", 1.502, 1.521, 7.585], ["Ni", 2.933, 2.951, 8.962], ["Al", 1.502, 1.521, 10.413], ["Ni", 2.933, 2.951, 11.746], ["Al", 1.502, 1.521, 13.35], ["Al", 1.502, 4.382, 7.585], ["Ni", 2.933, 5.813, 8.887], ["Al", 1.502, 4.382, 10.413], ["Ni", 2.933, 5.813, 11.972], ["Al", 1.502, 4.382, 13.35], ["N", 0.071, 0.09, 13.865]]}, "notes_on_the_results": {"doubts": ["In r²SCAN two starts ended in different states of the spins. ", "Of the bare film. It has moments in r²SCAN, unlike the bulk in these runs. r²SCAN tends to overestimate a metal's moments, so they may be too large or spurious.", "Of the bare film. Only r²SCAN's values are of a state with spin, as the other methods' final runs have none, which is part of their spread.", "Of the bare film. ", "Of the bare film. In r²SCAN its moments gain under 5 meV, and weren't checked on denser k-points, so the state with no spin may be as low."]}, "run_times": ["r²SCAN relaxation of a bulk crystal, in VASP, 4 runs (1 to 2 atoms): 11 to 28 s each on 16 vCPUs (AMD EPYC).", "r²SCAN bands of a bulk crystal, in VASP (2 atoms): 209 s on 16 vCPUs (AMD EPYC).", "PBEsol relaxation of a bulk crystal, in VASP, 4 runs (1 to 2 atoms): 6 to 8 s each on 16 vCPUs (AMD EPYC).", "PBEsol bands of a bulk crystal, in VASP (2 atoms): 84 s on 16 vCPUs (AMD EPYC).", "RPBE relaxation of a bulk crystal, in VASP, 4 runs (1 to 2 atoms): 6 to 10 s each on 16 vCPUs (AMD EPYC).", "RPBE bands of a bulk crystal, in VASP (2 atoms): 85 s on 16 vCPUs (AMD EPYC).", "PBEsol relaxation of a film, in VASP, 9 runs (5 to 11 atoms): 28 to 991 s each on 16 vCPUs (AMD EPYC, Intel Xeon).", "r²SCAN relaxation of a film, in VASP, 2 runs (5 to 11 atoms): 66 to 169 s each on 16 vCPUs (AMD EPYC).", "r²SCAN single point of a film, in VASP, 11 runs (5 to 11 atoms): 75 to 894 s each on 16 vCPUs (AMD EPYC).", "r²SCAN bands of a film, in VASP, 3 runs (5 to 11 atoms): 897 to 2,004 s each on 16 vCPUs (AMD EPYC, Intel Xeon).", "r²SCAN single point of a bulk crystal, in VASP, 2 runs (1 to 2 atoms): 20 to 59 s each on 16 vCPUs (AMD EPYC).", "PBEsol bands of a film, in VASP, 2 runs (5 to 11 atoms): 437 to 1,115 s each on 16 vCPUs (AMD EPYC).", "PBEsol single point of a bulk crystal, in VASP, 2 runs (1 to 2 atoms): 5 to 14 s each on 16 vCPUs (AMD EPYC).", "RPBE bands of a film, in VASP, 2 runs (5 to 11 atoms): 457 to 1,204 s each on 16 vCPUs (AMD EPYC).", "RPBE single point of a bulk crystal, in VASP, 2 runs (1 to 2 atoms): 26 to 37 s each on 16 vCPUs (AMD EPYC).", "r²SCAN relaxation of a molecule, in VASP, 2 runs (2 atoms): 21 to 35 s each on 16 vCPUs (AMD EPYC).", "r²SCAN single point of a molecule, in VASP (2 atoms): 20 s on 16 vCPUs (AMD EPYC).", "PBEsol single point of a film, in VASP (5 atoms): 43 s on 16 vCPUs (Intel Xeon).", "PBEsol relaxation of a molecule, in VASP, 2 runs (2 atoms): 8 to 25 s each on 16 vCPUs (AMD EPYC, Intel Xeon).", "PBEsol single point of a molecule, in VASP (2 atoms): 11 s on 16 vCPUs (AMD EPYC).", "RPBE single point of a film, in VASP (5 atoms): 50 s on 16 vCPUs (AMD EPYC).", "RPBE relaxation of a molecule, in VASP, 2 runs (2 atoms): 7 to 18 s each on 16 vCPUs (AMD EPYC, Intel Xeon).", "RPBE single point of a molecule, in VASP (2 atoms): 19 s on 16 vCPUs (AMD EPYC)."]}